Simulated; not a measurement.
{"formula": "ZnGeAs2", "space_group": "I-42d", "property": "the band gap in LAK, TASK, mTASK or HLE17, semilocal stand-ins for a hybrid", "method": {"name": "a meta-GGA made for gaps, starting from the crystal as relaxed in r²SCAN", "program": "VASP 6.6.1", "settings": {"functional": "LAK"}, "run_in": "LAK", "in_general": "Each meta-GGA is self-consistent on the ground state's structure and magnetic order, without spin–orbit coupling. In our tests against measured gaps, mean errors for s–p semiconductors and wide-gap insulators were: TASK +0.1 and −0.5 eV, mTASK +0.4 and +0.5, LAK −0.2 and −2.4, HLE17 −0.3 and −1.7, and r²SCAN −0.6 and −2.5. All were low for oxides with empty d shells, and TASK averaged −0.7 in oxides and fluorides. VASP gives the levels, and our own scripts find the band edges. Any check in GPAW calls Libxc through a wrapper of our own for LAK and HLE17, and makes some of its PAW files afresh."}, "values": {"band_gap_in_LAK_in_eV": 0.98, "excess_of_the_least_direct_gap_over_the_band_gap_in_LAK_in_eV": 0}, "structure": {"cell": {"a": 5.672, "c": 11.203}, "sites": [["Zn", "4a", 0, 0, 0], ["Ge", "4b", 0, 0, 0.5], ["As", "8d", 0.2509, 0.25, 0.125]], "relaxed_in": "r²SCAN", "starting_structure": "a measured one from the Crystallography Open Database"}, "notes_on_the_results": {"notes": ["Band gap in LAK, by VASP, on the structure that r²SCAN gave: 0.98 eV, direct, at Γ.", "Band gap in r²SCAN itself, by our DFT code in the ground state: 0.60 eV, direct, at Γ."]}, "run_times": {"this_calculation": ["VASP, LAK ground state and band-edge search (8 atoms, 5×5×5 k-mesh): 3.0 min on 16 vCPUs (AMD EPYC)."]}}